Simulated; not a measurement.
{"formula": "Y(OH)2Cl", "space_group": "P2_1/m", "property": "effective masses", "method": {"name": "r²SCAN+rVV10 without spin–orbit coupling or phonons, as the bare bands' conductivity masses, averaged over each edge's carriers at 300 K", "program": "The DFT code and BoltzTraP2 26.3.1", "known_error": "In our tests against HSE06 with spin–orbit coupling, r²SCAN's mean masses were 8% off for the electrons of 12 semiconductors and 13% off for the holes of nine, which were mostly too light."}, "notes": ["The layers lie in the ab plane.", "A carrier's mass is the harmonic mean over directions.", "The distance to the next band is the least at one k-point, among the states within 0.1 eV of the edge.", "The remaining notes are on the crystal's structure and ground state.", "The gap in r²SCAN+rVV10 is typically 20 to 30% too narrow, by our tests."], "structure": {"cell": {"a": 6.14, "b": 3.624, "c": 6.593, "beta": 107.74}, "sites": [["Y", "2e", 0.2106, 0.25, 0.3842], ["O", "2e", 0.0527, 0.25, 0.6623], ["O", "2e", 0.6033, 0.25, 0.4101], ["H", "2e", 0.1551, 0.25, 0.8067], ["H", "2e", 0.622, 0.25, 0.2695], ["Cl", "2e", 0.7339, 0.25, 0.9317]], "relaxed_in": "r²SCAN+rVV10", "starting_structure": "a calculated one, made by putting other elements into a structure from the Materials Project or the Crystallography Open Database and relaxing it with the learned potential PET-OMat"}, "values": {"electron_mass_mₑ": 1.1, "electron_masses_by_direction_mₑ": {"at 7° from [101]": 0.85, "along b": 0.97, "at 11° from [10−1]": 2.0}, "electron_mass_within_layers_mₑ": 1.2, "electron_density_of_states_mass_mₑ": 1.1, "effective_density_of_conduction_states_at_300_K_per_cm3": 3e+19, "conduction_bottom_at": "Γ", "distance_to_the_next_conduction_band_eV": 0.81, "hole_mass_mₑ": 1.7, "hole_masses_by_direction_mₑ": {"at 5° from a": 0.78, "along b": 3.5, "at 5° from the normal to the ab plane": 4.0}, "hole_mass_within_layers_mₑ": 1.3, "hole_density_of_states_mass_mₑ": 2.1, "effective_density_of_valence_states_at_300_K_per_cm3": 7.9e+19, "valence_top_at": "Γ", "distance_to_the_next_valence_band_eV": 0.11}, "ground_state": {"method": "r²SCAN+rVV10", "program": "dft", "energy_above_hull_meV_per_atom": 0, "magnetic_order": "none"}, "run_times": {"this_property": ["r²SCAN+rVV10 single point with band energies, 5 runs (12 atoms, 72 k-points): from 4 s (bands at 113 k-points) to 10 s (bands at 292 k-points) on 16 vCPUs, summing to 30 s.", "BoltzTraP2, band interpolation and Boltzmann transport (12 atoms, 3 bands, 638 irreducible k-points): 7 s on 4 vCPUs (Intel Xeon).", "Together these used 8.5 vCPU-minutes."]}}